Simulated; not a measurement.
{"formula": "RbTlH2Cl4", "space_group": "I422", "property": "band gap", "method": {"name": "HSE06, without phonons or spin–orbit coupling, but for the values that name the coupling", "program": "dft", "known_error": "In our tests on ten halides of Tl or Pb, HSE06 without spin–orbit coupling missed the measured gap by 0.3 eV on average, either way."}, "notes": ["The change that spin–orbit coupling makes to the gap is from HSE06 made self-consistent with it.", "In our tests on five halides of Tl or Pb, HSE06's gap with the coupling was 0.4 to 1.0 eV narrower than the measured one.", "Coordinates of k are in the reciprocal axes of the conventional cell."], "structure": {"cell": {"a": 7.017, "c": 7.941}, "sites": [["Rb", "2a", 0, 0, 0], ["Tl", "2b", 0, 0, 0.5], ["H", "4d", 0, 0.5, 0.25], ["Cl", "8j", 0.1567, 0.6567, 0.25]], "relaxed_in": "r²SCAN+rVV10", "starting_structure": "a guess, made by putting other elements into another crystal's structure, and relaxing or resizing it with learned potentials"}, "values": {"band_gap_eV": 5.1, "gap_type": "indirect", "valence_top_at": "zone-boundary point k = (0, 0, 1)", "conduction_bottom_at": "zone-boundary point k = (0.5, 0.5, 0)", "least_direct_gap_eV": 5.26, "least_direct_gap_at": "zone-boundary point k = (0, 0, 1)", "band_gap_with_spin_orbit_eV": 4.51, "least_direct_gap_with_spin_orbit_eV": 4.66}, "ground_state": {"method": "r²SCAN+rVV10", "program": "dft", "energy_above_hull_meV_per_atom": 1, "band_gap_eV": 4.54, "band_gap_with_spin_orbit_eV": 3.93, "magnetic_order": "none"}, "run_times": {"this_property": ["HSE06 single point with band energies, 2 runs (8 atoms, 3×3×3 k-mesh): 9 s (bands at 4 k-points) and 11 s (bands at 3 k-points) on 16 vCPUs.", "HSE06+SOC single point with band energies (8 atoms, 3×3×3 k-mesh, bands at 3 k-points): 33 s on 16 vCPUs (AMD EPYC).", "Together these used 14 vCPU-minutes."]}}